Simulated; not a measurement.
{"material": "amorphous Ta₅₁Si₄₉ oxide", "family": "optical oxide films and glasses", "design": {"base": "Ta", "second": "Si", "second_percent": 49, "third": null, "third_percent": 0, "fourth": null, "fourth_percent": 0}, "nominal_atomic_percent": {"O": 69.28, "Si": 15.05, "Ta": 15.67}, "method": "One cell of this glass, which learned potentials quenched from the melt and DFT then relaxed. One cell's values scatter about the glass's. Springs kept the hot anions from pairing. So fast a quench leaves more disorder than a real glass has, and the composition may really crystallise or unmix. VASP then calculated the cells in r²SCAN+rVV10 at one k-point, without spin. A cell counts as relaxed if no force is over 0.15 eV/Å. A learned potential proposes how the ions follow a strain or a field, and directions in which it slides are pinned. That can leave one cell's modulus a fifth too high. The moduli are Voigt's averages, an upper bound. Neighbours are counted within 1.32 times the cation's usual distance to its three nearest anions, and their means are over the cations. The mean bond length averages each kind of bond's median. The formation energy is from the elements' crystals and molecules, whose runs had their own cutoff and k-meshes, with no correction. The electrons' responses are plain r²SCAN's. The spectrum is of independent electrons on a finer mesh, with the empty bands raised by HSE06's shift. Tauc's line is fitted where α is 30,000 to 200,000 per cm, and no gap is given where it ends well below the cells' lowest transitions. The index is at 633 nm, from ε∞ in a finite field, with that spectrum's dispersion.", "check_against_measurements": {"summary": "Against measurements on dense films and bulk glasses of oxides and oxynitrides, this method's mean error, and its root-mean-square error in a change, were: density 1% low and 5% (45 cases); Young's modulus 18% low and 21% (29 cases); index 1% high and 3% (34 cases); dielectric constant κ 3% low and 37% (76 cases); Tauc gap 13% low and 23% (31 cases, and 1 with no value). Over amorphous materials of all sorts, they were 1% high and 2% for 50 bond lengths, and 1% high and 13% for 53 coordination numbers. No formation energy or thermal conductivity was compared.", "properties": {"density": {"bar": "met", "least_change_taken_as_resolved": "12%"}, "Young's modulus": {"bar": "missed, with an error in a change of 21% (23% among films), against a bar of 11% and 64% for predicting no change", "least_change_taken_as_resolved": "26%"}, "refractive index": {"bar": "missed, with an error in a change of 4.1% among films, against a bar of 3.5% and 19% for predicting no change", "least_change_taken_as_resolved": "7%"}, "dielectric constant κ": {"bar": "missed, with an error in a change of 37% (45% among films), against a bar of 15% and 90% for predicting no change", "least_change_taken_as_resolved": "57%"}, "Tauc gap": {"bar": "missed, with an error in a change of 23%, against a bar of 9% and 39% for predicting no change", "least_change_taken_as_resolved": "26%"}, "mean bond length": {"bar": "missed, with an error in a change of 2.7% among films, against a bar of 2% and 22% for predicting no change", "least_change_taken_as_resolved": "4%"}, "mean coordination number": {"bar": "missed, with an error in a change of 13% (15% among films), against a bar of 10% and 69% for predicting no change", "least_change_taken_as_resolved": "17%"}}}, "atoms_in_the_cell": {"O": 70, "Si": 15, "Ta": 16}, "density_g_per_cm3": 4.837, "youngs_modulus_gpa": 75.61, "mean_coordination": 4.71, "mean_bond_length_angstrom": 1.807, "formation_energy_ev_per_atom": -2.997, "static_dielectric_constant": 8.584, "refractive_index": 1.776, "tauc_gap_ev": 5.04, "bulk_modulus_gpa": 51.888, "shear_modulus_gpa": 30.072, "electronic_dielectric_constant": 3.062, "hse06_gap_between_levels_at_gamma_ev": 4.802, "failures": [], "structure_from_the_learned_potential": {"cubic_cell_side_angstrom": 11.509, "positions_angstrom": {"O": [[0.39, 10.927, 0.854], [2.943, 3.598, 8.06], [6.346, 9.901, 8.17], [6.803, 0.578, 9.992], [1.873, 8.733, 6.155], [8.741, 10.871, 7.573], [3.067, 6.732, 2.725], [7.183, 3.663, 4.853], [7.211, 0.376, 5.704], [6.422, 0.758, 3.279], [5.146, 7.926, 10.883], [6.954, 2.916, 11.386], [5.134, 3.589, 9.78], [9.938, 4.98, 7.952], [9.103, 0.504, 3.109], [5.108, 1.154, 0.496], [4.372, 1.28, 7.739], [8.861, 9.874, 5.013], [2.735, 5.896, 5.24], [3.456, 5.59, 10.022], [3.13, 3.334, 0.44], [2.629, 7.614, 0.315], [11.011, 0.82, 8.713], [10.823, 6.7, 9.805], [9.335, 8.025, 3.178], [10.172, 2.78, 3.894], [4.214, 10.493, 9.622], [1.263, 3.961, 10.017], [7.925, 6.935, 9.371], [8.835, 6.444, 0.194], [6.324, 5.545, 11.139], [7.575, 9.223, 10.481], [7.618, 5.505, 2.992], [11.235, 9.246, 10.329], [2.237, 3.26, 5.33], [1.841, 9.073, 2.3], [0.116, 10.613, 6.523], [2.539, 0.76, 2.026], [0.517, 5.09, 6.344], [0.625, 6.717, 1.846], [10.958, 2.789, 6.743], [11.246, 8.371, 7.837], [4.926, 1.794, 5.142], [11.391, 1.572, 11.195], [7.747, 4.316, 9.338], [9.926, 4.156, 10.78], [0.867, 4.874, 3.77], [7.063, 7.809, 1.424], [4.728, 3.998, 6.223], [4.989, 10.67, 4.884], [0.281, 0.827, 3.628], [1.919, 1.145, 7.185], [9.865, 0.722, 5.568], [7.973, 2.797, 2.567], [1.738, 7.822, 9.354], [3.776, 10.266, 7.22], [4.316, 8.064, 8.486], [1.455, 11.022, 9.493], [0.472, 4.069, 1.388], [2.328, 10.667, 4.265], [7.623, 0.67, 0.976], [4.138, 8.061, 4.706], [4.587, 3.021, 2.875], [10.929, 8.303, 5.3], [5.005, 5.568, 4.034], [9.552, 4.735, 5.411], [10.035, 5.308, 2.605], [3.029, 1.673, 10.004], [9.419, 11.135, 10.248], [11.028, 9.97, 3.325]], "Si": [[1.595, 4.756, 5.194], [7.778, 1.197, 2.487], [10.284, 1.19, 3.978], [2.034, 7.565, 1.795], [3.738, 6.584, 4.178], [10.593, 4.38, 6.618], [6.631, 1.346, 11.408], [0.154, 5.278, 2.416], [6.551, 4.136, 10.378], [8.612, 11.136, 5.99], [0.313, 8.988, 6.476], [10.033, 9.066, 4.2], [4.796, 9.59, 8.363], [5.873, 0.48, 4.79], [0.131, 8.012, 9.365]], "Ta": [[3.055, 0.265, 8.825], [3.793, 2.004, 1.517], [0.009, 3.391, 11.213], [11.506, 0.961, 7.029], [5.395, 3.781, 4.501], [6.936, 7.417, 11.005], [8.511, 6.797, 2.013], [3.378, 9.663, 5.371], [11.312, 11.151, 10.522], [1.095, 10.826, 2.622], [9.238, 5.597, 9.586], [7.818, 10.637, 9.315], [3.517, 2.546, 6.648], [3.428, 7.403, 10.11], [3.25, 3.664, 9.939], [8.782, 4.104, 3.782]]}}, "structure_relaxed_by_dft": {"cubic_cell_side_angstrom": 11.506, "positions_angstrom": {"O": [[0.364, 10.919, 0.87], [2.929, 3.591, 8.038], [6.337, 9.911, 8.164], [6.785, 0.588, 9.979], [1.878, 8.724, 6.16], [8.752, 10.862, 7.569], [3.067, 6.731, 2.735], [7.199, 3.633, 4.842], [7.215, 0.378, 5.712], [6.449, 0.782, 3.284], [5.148, 7.953, 10.856], [6.891, 2.921, 11.397], [5.121, 3.604, 9.736], [9.938, 4.957, 7.969], [9.124, 0.511, 3.095], [5.091, 1.13, 0.503], [4.374, 1.278, 7.751], [8.864, 9.87, 5.009], [2.751, 5.882, 5.246], [3.441, 5.603, 10.008], [3.124, 3.349, 0.424], [2.643, 7.608, 0.318], [11.006, 0.81, 8.717], [10.827, 6.691, 9.813], [9.339, 8.028, 3.167], [10.182, 2.791, 3.9], [4.19, 10.459, 9.622], [1.253, 3.96, 10.0], [7.916, 6.925, 9.369], [8.827, 6.415, 0.181], [6.295, 5.555, 11.127], [7.581, 9.224, 10.471], [7.609, 5.515, 2.995], [11.195, 9.246, 10.322], [2.23, 3.247, 5.33], [1.862, 9.084, 2.301], [0.11, 10.598, 6.522], [2.525, 0.745, 2.013], [0.525, 5.087, 6.362], [0.629, 6.727, 1.856], [10.964, 2.782, 6.742], [11.231, 8.357, 7.831], [4.931, 1.783, 5.148], [11.389, 1.566, 11.2], [7.746, 4.304, 9.354], [9.924, 4.153, 10.805], [0.864, 4.882, 3.787], [7.068, 7.812, 1.413], [4.73, 3.99, 6.211], [4.996, 10.664, 4.874], [0.3, 0.844, 3.639], [1.925, 1.116, 7.19], [9.863, 0.718, 5.561], [8.007, 2.812, 2.534], [1.729, 7.853, 9.353], [3.769, 10.278, 7.215], [4.314, 8.05, 8.45], [1.451, 11.025, 9.525], [0.491, 4.078, 1.394], [2.32, 10.681, 4.287], [7.625, 0.678, 0.964], [4.15, 8.052, 4.713], [4.565, 2.999, 2.879], [10.93, 8.284, 5.293], [5.019, 5.563, 4.027], [9.556, 4.734, 5.418], [10.035, 5.313, 2.607], [3.028, 1.679, 10.0], [9.397, 11.162, 10.255], [11.039, 9.982, 3.347]], "Si": [[1.6, 4.751, 5.208], [7.799, 1.208, 2.474], [10.293, 1.201, 3.98], [2.043, 7.57, 1.8], [3.749, 6.576, 4.181], [10.595, 4.374, 6.627], [6.608, 1.34, 11.405], [0.163, 5.283, 2.425], [6.527, 4.138, 10.373], [8.616, 11.132, 5.987], [0.313, 8.973, 6.472], [10.037, 9.062, 4.195], [4.787, 9.581, 8.351], [5.884, 0.479, 4.783], [0.117, 8.014, 9.365]], "Ta": [[3.048, 0.259, 8.822], [3.776, 2.002, 1.506], [0.016, 3.388, 11.22], [11.502, 0.95, 7.025], [5.404, 3.769, 4.489], [6.927, 7.423, 11.001], [8.52, 6.792, 2.008], [3.384, 9.657, 5.368], [11.298, 11.154, 10.535], [1.108, 10.837, 2.63], [9.234, 5.584, 9.604], [7.814, 10.647, 9.305], [3.528, 2.53, 6.634], [3.417, 7.419, 10.094], [3.235, 3.673, 9.925], [8.79, 4.115, 3.778]]}}, "run_times": ["melt and quench on the learned potential PET-MAD-S 1.6 (with VASP's single points, to correct its pressure), 6 runs (101 to 104 atoms): 6,250 to 10,245 s each on 4 vCPUs (AMD EPYC).", "r²SCAN+rVV10 relaxation in VASP, 6 runs (101 to 104 atoms): 522 to 1,162 s each on 16 vCPUs (AMD EPYC).", "r²SCAN response to a field in VASP, 4 runs (101 to 104 atoms): 2,882 to 4,183 s each on 16 vCPUs (AMD EPYC).", "r²SCAN response to a field in VASP (again, by damped steps, as the Born charges had missed their sum rule), 3 runs (101 to 104 atoms): 2,751 to 4,521 s each on 16 vCPUs (AMD EPYC).", "r²SCAN+rVV10 force constants in VASP, 4 runs (101 to 104 atoms): 542 to 1,145 s each on 16 vCPUs (AMD EPYC, Intel Xeon).", "r²SCAN+rVV10 elastic constants in VASP, 6 runs (101 to 104 atoms): 835 to 1,501 s each on 16 vCPUs (AMD EPYC, Intel Xeon).", "HSE06 levels in VASP, 4 runs (101 to 104 atoms): 215 to 301 s each on 16 vCPUs (AMD EPYC, Intel Xeon).", "r²SCAN optical spectrum in VASP, 4 runs (101 to 104 atoms): 493 to 1,148 s each on 16 vCPUs (AMD EPYC, Intel Xeon)."]}